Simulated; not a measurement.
{"material": "amorphous Zr₄₉Al₄₀Ta₁₁ oxide", "family": "amorphous high-κ oxides", "design": {"base": "Zr", "second": "Al", "second_percent": 40, "third": "Ta", "third_percent": 11, "fourth": null, "fourth_percent": 0, "nitrogen": 0}, "nominal_atomic_percent": {"Al": 14.01, "O": 64.97, "Ta": 3.85, "Zr": 17.16}, "method": "The learned potential PET-MAD-S 1.6 cooled 6 melts of about 100 atoms (starting temperature 3500 to 4200 K) at 77 to 92 K/ps, with its pressure corrected to DFT's, to 45% of their starting temperature, and then to 300 K in a few ps. r²SCAN+rVV10 then relaxed each glass's atoms and volume at 0 K. Springs kept the hot anions from pairing. So fast a quench leaves more disorder than a real glass has, and the composition may really crystallise or unmix. VASP then calculated the cells in r²SCAN+rVV10 at one k-point, without spin. A cell counts as relaxed if no force is over 0.15 eV/Å. A learned potential proposes how the ions follow a strain or a field, and directions in which it slides are pinned. That can leave one cell's modulus a fifth too high. The moduli are Voigt's averages, an upper bound. Neighbours are counted within 1.32 times the cation's usual distance to its three nearest anions, and their means are over the cations. The mean bond length averages each kind of bond's median. The formation energy is from the elements' crystals and molecules, whose runs had their own cutoff and k-meshes, with no correction. The electrons' responses are plain r²SCAN's. The spectrum is of independent electrons on a finer mesh, with the empty bands raised by HSE06's shift. Tauc's line is fitted where α is 30,000 to 200,000 per cm, and no gap is given where it ends well below the cells' lowest transitions. The index is at 633 nm, from ε∞ in a finite field, with that spectrum's dispersion.", "check_against_measurements": {"summary": "Against measurements on dense films and bulk glasses of oxides and oxynitrides, this method's mean error, and its root-mean-square error in a change, were: density 1% low and 5% (45 cases); Young's modulus 18% low and 21% (29 cases); index 1% high and 3% (34 cases); dielectric constant κ 3% low and 37% (76 cases); Tauc gap 13% low and 23% (31 cases, and 1 with no value). Over amorphous materials of all sorts, they were 1% high and 2% for 50 bond lengths, and 1% high and 13% for 53 coordination numbers. No formation energy or thermal conductivity was compared.", "properties": {"density": {"bar": "met", "least_change_taken_as_resolved": "12%"}, "Young's modulus": {"bar": "missed, with an error in a change of 21% (23% among films), against a bar of 11% and 64% for predicting no change", "least_change_taken_as_resolved": "26%"}, "refractive index": {"bar": "missed, with an error in a change of 4.1% among films, against a bar of 3.5% and 19% for predicting no change", "least_change_taken_as_resolved": "7%"}, "dielectric constant κ": {"bar": "missed, with an error in a change of 37% (45% among films), against a bar of 15% and 90% for predicting no change", "least_change_taken_as_resolved": "57%"}, "Tauc gap": {"bar": "missed, with an error in a change of 23%, against a bar of 9% and 39% for predicting no change", "least_change_taken_as_resolved": "26%"}, "mean bond length": {"bar": "missed, with an error in a change of 2.7% among films, against a bar of 2% and 22% for predicting no change", "least_change_taken_as_resolved": "4%"}, "mean coordination number": {"bar": "missed, with an error in a change of 13% (15% among films), against a bar of 10% and 69% for predicting no change", "least_change_taken_as_resolved": "17%"}}}, "known_limit": "In the comparison with measurements, five of nine films with much La or Zr had a calculated κ of 1.6 to 1.8 times the measured one, though two of LaLuO₃ had a third too little. So a rise in κ that comes from adding either may not be real.", "density_g_per_cm3": {"mean": 5.092, "standard_error": 0.037, "cells": 6}, "youngs_modulus_gpa": {"mean": 142.93, "standard_error": 6.866, "cells": 5}, "refractive_index": {"mean": 2.004, "standard_error": 0.009, "cells": 4}, "static_dielectric_constant": {"mean": 16.756, "standard_error": 0.593, "cells": 4}, "tauc_gap_ev": {"mean": 5.193, "standard_error": 0.034, "cells": 4}, "mean_coordination": {"mean": 5.649, "standard_error": 0.041, "cells": 6}, "mean_bond_length_angstrom": {"mean": 2.012, "standard_error": 0.004, "cells": 6}, "formation_energy_ev_per_atom": {"mean": -3.417, "standard_error": 0.004, "cells": 6}, "reuss_lower_bound_on_youngs_modulus_gpa": 134.565, "neighbours": {"Al": {"O": {"number": 4.529, "median_distance_angstrom": 1.807}}, "O": {"Al": {"number": 0.985, "median_distance_angstrom": 1.807}, "Ta": {"number": 0.355, "median_distance_angstrom": 1.984}, "Zr": {"number": 1.708, "median_distance_angstrom": 2.136}}, "Ta": {"O": {"number": 6.043, "median_distance_angstrom": 1.984}}, "Zr": {"O": {"number": 6.485, "median_distance_angstrom": 2.136}}}, "spectrum": {"note": "Near and below the gap it includes the defect states that so fast a quench leaves.", "photon_energy_ev": [4.2, 4.7, 5.2, 5.7, 6.2, 6.7, 7.2, 7.7, 8.2], "epsilon_2": [0.0, 0.0, 0.019, 0.428, 1.491, 2.927, 3.822, 4.301, 4.33]}, "notes_on_the_results": {"remarks": ["Cell 6 gave no elastic constants. They came out unstable, which this method's noise can cause.", "HSE06's highest filled and lowest empty levels at Γ, which may be a defect's, lie 5.30, 5.28, 5.18, 5.21 eV apart in the cells. It puts the six levels on each side of the gap 1.14 eV further apart, on average, than r²SCAN does.", "Tauc's line is fitted to the cells' mean r²SCAN spectrum of independent electrons, raised by that much, where α is 30,000 to 200,000 cm⁻¹. α first reaches 10,000 cm⁻¹ at 5.45 eV and 100,000 cm⁻¹ at 5.95 eV.", "The cells' own indices are 2.016, 1.991, 1.988, 2.022, and those cells' mean density is 5.087 g/cm³."]}, "run_times": ["melt and quench on the learned potential PET-MAD-S 1.6 (with VASP's single points, to correct its pressure), 6 runs (100 to 102 atoms): 6,458 to 7,736 s each on 4 vCPUs (AMD EPYC).", "r²SCAN+rVV10 relaxation in VASP, 6 runs (100 to 102 atoms): 340 to 613 s each on 16 vCPUs (AMD EPYC).", "r²SCAN response to a field in VASP, 4 runs (100 atoms): 1,298 to 2,532 s each on 16 vCPUs (AMD EPYC, Intel Xeon).", "r²SCAN+rVV10 force constants in VASP, 4 runs (100 atoms): 421 to 765 s each on 16 vCPUs (AMD EPYC, Intel Xeon).", "r²SCAN+rVV10 elastic constants in VASP, 5 runs (100 atoms): 633 to 1,520 s each on 16 vCPUs (AMD EPYC, Intel Xeon).", "HSE06 levels in VASP, 4 runs (100 atoms): 234 to 280 s each on 16 vCPUs (AMD EPYC).", "r²SCAN optical spectrum in VASP, 4 runs (100 atoms): 680 to 1,077 s each on 16 vCPUs (AMD EPYC).", "r²SCAN+rVV10 elastic constants in VASP, with no result: 881 s on 16 vCPUs (AMD EPYC)."]}